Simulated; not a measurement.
{"series": "Core levels of the products of the adsorption of SiH3(NSi2H6) on the close-packed faces of bare metals", "what_changes": "the metal", "about": "These values are gathered from the members' own records, and the series may have further members that aren't given here. A pair of members is compared in the methods that have both. The methods disagree on it if two put it in opposite orders, each by more than any stated margin, and it's otherwise too close to tell if one is within that margin. Signs are counted likewise. A percentage is null where the mean size is within the margin. Agreement between methods doesn't show that they're right.", "quantities": [{"quantity": "Si 2p3/2 binding energy from the Fermi level, in eV", "methods_and_checks": ["Plane-wave PAW DFT in VASP 6.6.1, as the difference of total energies with and without a core hole, corrected on a surface for the hole's periodic images. Each functional takes the same structure, which r²SCAN+rVV10 in our DFT code relaxed, mostly from a learned potential's proposal. Each element's binding energies are tied to one measured line, so the functionals' agreement on their size shows little, and it's their changes between members that test them. The runs have a frozen core, and on our test molecules r²SCAN's 2p shifts of Al, Si, P and S were on average 6 to 7% larger than all-electron PySCF's, by up to 0.6 eV, and some metals' were off by as large a share or more. A small shift whose initial- and final-state parts nearly cancel can be off by a larger one. A member with unlike atoms of an element gives the sort that its note names. Unless the quantity names an element, that atom can be of another element from one member to the next, as the one that binds comes first. Outside metals each face has its own zero, its vacuum level, so a change of binding energy between faces includes that of their potentials, and spectra wouldn't show it as it stands. Members can differ in their site and coverage, and their own records have the known errors."], "members": [{"member": "bare Co(0001)", "note": "2p3/2 of Si in H8NSi3, bonded to 2 H and N, and to 3 Co of the surface; its sort is unchecked against measurements", "r²SCAN": 100.03, "RPBE": 100.08, "PBEsol": 100.09}, {"member": "bare Mo(110)", "note": "2p3/2 of Si in H7NSi3, bonded to 2 H and N, and to 2 Mo of the surface; its own record has a doubt; its sort is unchecked against measurements", "r²SCAN": 100.07, "RPBE": 100.1, "PBEsol": 100.12}, {"member": "bare Ru(0001)", "note": "2p3/2 of Si in H6NSi3, bonded to 2 H and N, and to 2 Ru of the surface; its sort is unchecked against measurements", "r²SCAN": 99.96, "RPBE": 99.98, "PBEsol": 100.01}, {"member": "bare Rh(111)", "note": "2p3/2 of Si in H3NSi3, bonded to H and N, and to 3 Rh of the surface; its sort is unchecked against measurements", "r²SCAN": 99.63, "RPBE": 99.68, "PBEsol": 99.74}, {"member": "bare Pd(111)", "note": "2p3/2 of Si in H6NSi3, bonded to 2 H and N, and to 3 Pd of the surface; its sort is unchecked against measurements", "r²SCAN": 100.16, "RPBE": 100.18, "PBEsol": 100.19}, {"member": "bare Ta(110)", "note": "2p3/2 of Si in H3NSi3, bonded to H and N, and to 2 Ta of the surface; its sort is unchecked against measurements", "r²SCAN": 99.44, "RPBE": 99.5, "PBEsol": 99.6}, {"member": "bare W(110)", "note": "2p3/2 of Si in H8NSi3, bonded to 3 H and N, and to 2 W of the surface; its sort is unchecked against measurements", "r²SCAN": 100.5, "RPBE": 100.49, "PBEsol": 100.48}, {"member": "bare Ir(111)", "note": "2p3/2 of Si in H3NSi3, bonded to H and N, and to 2 Ir of the surface; its sort is unchecked against measurements", "r²SCAN": 100.19, "RPBE": 100.2, "PBEsol": 100.24}, {"member": "bare Pt(111)", "note": "2p3/2 of Si in H3NSi3, bonded to H and N, and to 3 Pt of the surface; its sort is unchecked against measurements", "r²SCAN": 100.15, "RPBE": 100.16, "PBEsol": 100.2}], "agreement": {"margin": 0.1, "all methods": {"on_each_member's_sign": {"agree": 9, "disagree": 0}, "on_each_pair's_order": {"agree": 26, "disagree": 0, "too_close_to_tell": 10}}, "RPBE against r²SCAN": {"on_each_member's_sign": {"agree": 9, "disagree": 0}, "on_each_pair's_order": {"agree": 26, "disagree": 0, "too_close_to_tell": 10}, "mean_difference": 0.0267, "mean_absolute_difference_as_percent_of_the_mean_size": 0.0, "mean_absolute_difference_in_changes_between_members_as_percent_of_their_mean_size": 7.6}, "PBEsol against r²SCAN": {"on_each_member's_sign": {"agree": 9, "disagree": 0}, "on_each_pair's_order": {"agree": 28, "disagree": 0, "too_close_to_tell": 8}, "mean_difference": 0.06, "mean_absolute_difference_as_percent_of_the_mean_size": 0.1, "mean_absolute_difference_in_changes_between_members_as_percent_of_their_mean_size": 15.2}}}, {"quantity": "shift from free SiH3(NSi2H6)'s Si bonded to 3 H and N, in eV", "methods_and_checks": ["Plane-wave PAW DFT in VASP 6.6.1, as the difference of total energies with and without a core hole, corrected on a surface for the hole's periodic images. Each functional takes the same structure, which r²SCAN+rVV10 in our DFT code relaxed, mostly from a learned potential's proposal. Each element's binding energies are tied to one measured line, so the functionals' agreement on their size shows little, and it's their changes between members that test them. The runs have a frozen core, and on our test molecules r²SCAN's 2p shifts of Al, Si, P and S were on average 6 to 7% larger than all-electron PySCF's, by up to 0.6 eV, and some metals' were off by as large a share or more. A small shift whose initial- and final-state parts nearly cancel can be off by a larger one. A member with unlike atoms of an element gives the sort that its note names. Unless the quantity names an element, that atom can be of another element from one member to the next, as the one that binds comes first. Outside metals each face has its own zero, its vacuum level, so a change of binding energy between faces includes that of their potentials, and spectra wouldn't show it as it stands. Members can differ in their site and coverage, and their own records have the known errors."], "members": [{"member": "bare Co(0001)", "note": "2p3/2 of Si in H8NSi3, bonded to 2 H and N, and to 3 Co of the surface; counted from free SiH3(NSi2H6)'s Si bonded to 3 H and N; its sort is unchecked against measurements", "r²SCAN": -2.11, "RPBE": -2.22, "PBEsol": -1.91}, {"member": "bare Mo(110)", "note": "2p3/2 of Si in H7NSi3, bonded to 2 H and N, and to 2 Mo of the surface; counted from free SiH3(NSi2H6)'s Si bonded to 3 H and N; its own record has a doubt; its sort is unchecked against measurements", "r²SCAN": -2.45, "RPBE": -2.54, "PBEsol": -2.25}, {"member": "bare Ru(0001)", "note": "2p3/2 of Si in H6NSi3, bonded to 2 H and N, and to 2 Ru of the surface; counted from free SiH3(NSi2H6)'s Si bonded to 3 H and N; its sort is unchecked against measurements", "r²SCAN": -2.15, "RPBE": -2.23, "PBEsol": -1.92}, {"member": "bare Rh(111)", "note": "2p3/2 of Si in H3NSi3, bonded to H and N, and to 3 Rh of the surface; counted from free SiH3(NSi2H6)'s Si bonded to 3 H and N; its sort is unchecked against measurements", "r²SCAN": -2.39, "RPBE": -2.43, "PBEsol": -2.08}, {"member": "bare Pd(111)", "note": "2p3/2 of Si in H6NSi3, bonded to 2 H and N, and to 3 Pd of the surface; counted from free SiH3(NSi2H6)'s Si bonded to 3 H and N; its sort is unchecked against measurements", "r²SCAN": -1.72, "RPBE": -1.82, "PBEsol": -1.52}, {"member": "bare Ta(110)", "note": "2p3/2 of Si in H3NSi3, bonded to H and N, and to 2 Ta of the surface; counted from free SiH3(NSi2H6)'s Si bonded to 3 H and N; its sort is unchecked against measurements", "r²SCAN": -2.83, "RPBE": -2.92, "PBEsol": -2.63}, {"member": "bare W(110)", "note": "2p3/2 of Si in H8NSi3, bonded to 3 H and N, and to 2 W of the surface; counted from free SiH3(NSi2H6)'s Si bonded to 3 H and N; its sort is unchecked against measurements", "r²SCAN": -1.74, "RPBE": -1.91, "PBEsol": -1.71}, {"member": "bare Ir(111)", "note": "2p3/2 of Si in H3NSi3, bonded to H and N, and to 2 Ir of the surface; counted from free SiH3(NSi2H6)'s Si bonded to 3 H and N; its sort is unchecked against measurements", "r²SCAN": -1.41, "RPBE": -1.54, "PBEsol": -1.23}, {"member": "bare Pt(111)", "note": "2p3/2 of Si in H3NSi3, bonded to H and N, and to 3 Pt of the surface; counted from free SiH3(NSi2H6)'s Si bonded to 3 H and N; its sort is unchecked against measurements", "r²SCAN": -1.22, "RPBE": -1.39, "PBEsol": -1.07}], "agreement": {"margin": 0.1, "all methods": {"on_each_member's_sign": {"agree": 9, "disagree": 0}, "on_each_pair's_order": {"agree": 33, "disagree": 0, "too_close_to_tell": 3}}, "RPBE against r²SCAN": {"on_each_member's_sign": {"agree": 9, "disagree": 0}, "on_each_pair's_order": {"agree": 33, "disagree": 0, "too_close_to_tell": 3}, "mean_difference": -0.109, "mean_absolute_difference_as_percent_of_the_mean_size": 5.4, "mean_absolute_difference_in_changes_between_members_as_percent_of_their_mean_size": 7.9}, "PBEsol against r²SCAN": {"on_each_member's_sign": {"agree": 9, "disagree": 0}, "on_each_pair's_order": {"agree": 33, "disagree": 0, "too_close_to_tell": 3}, "mean_difference": 0.189, "mean_absolute_difference_as_percent_of_the_mean_size": 9.4, "mean_absolute_difference_in_changes_between_members_as_percent_of_their_mean_size": 12.4}}}, {"quantity": "N 1s binding energy from the Fermi level, in eV", "methods_and_checks": ["Plane-wave PAW DFT in VASP 6.6.1, as the difference of total energies with and without a core hole, corrected on a surface for the hole's periodic images. Each functional takes the same structure, which r²SCAN+rVV10 in our DFT code relaxed, mostly from a learned potential's proposal. Each element's binding energies are tied to one measured line, so the functionals' agreement on their size shows little, and it's their changes between members that test them. The runs have a frozen core, and on our test molecules r²SCAN's 2p shifts of Al, Si, P and S were on average 6 to 7% larger than all-electron PySCF's, by up to 0.6 eV, and some metals' were off by as large a share or more. A small shift whose initial- and final-state parts nearly cancel can be off by a larger one. A member with unlike atoms of an element gives the sort that its note names. Unless the quantity names an element, that atom can be of another element from one member to the next, as the one that binds comes first. Outside metals each face has its own zero, its vacuum level, so a change of binding energy between faces includes that of their potentials, and spectra wouldn't show it as it stands. Members can differ in their site and coverage, and their own records have the known errors."], "members": [{"member": "bare Co(0001)", "note": "1s of N in H8NSi3, bonded to 3 Si, and to Co of the surface; its sort is unchecked against measurements", "r²SCAN": 397.2, "RPBE": 397.24, "PBEsol": 397.39}, {"member": "bare Mo(110)", "note": "1s of N in H7NSi3, bonded to 3 Si, and to Mo of the surface; its own record has a doubt; its sort is unchecked against measurements", "r²SCAN": 397.26, "RPBE": 397.3, "PBEsol": 397.47}, {"member": "bare Ru(0001)", "note": "1s of N in H6NSi3, bonded to 3 Si, and to Ru of the surface; its sort is unchecked against measurements", "r²SCAN": 397.22, "RPBE": 397.28, "PBEsol": 397.46}, {"member": "bare Rh(111)", "note": "1s of N in H3NSi3, bonded to 3 Si, and to Rh of the surface; its sort is unchecked against measurements", "r²SCAN": 397.03, "RPBE": 397.08, "PBEsol": 397.26}, {"member": "bare Pd(111)", "note": "1s of N in H6NSi3, bonded to 3 Si, and to Pd of the surface; its sort is unchecked against measurements", "r²SCAN": 397.01, "RPBE": 397.06, "PBEsol": 397.23}, {"member": "bare Ta(110)", "note": "1s of N in H3NSi3, bonded to 3 Si, and to 2 Ta of the surface; its sort is unchecked against measurements", "r²SCAN": 397.84, "RPBE": 397.87, "PBEsol": 398.06}, {"member": "bare W(110)", "note": "1s of N in H8NSi3, bonded to 3 Si, and to W of the surface; its sort is unchecked against measurements", "r²SCAN": 397.37, "RPBE": 397.4, "PBEsol": 397.58}, {"member": "bare Ir(111)", "note": "1s of N in H3NSi3, bonded to 3 Si, and to Ir of the surface; its sort is unchecked against measurements", "r²SCAN": 397.47, "RPBE": 397.5, "PBEsol": 397.68}, {"member": "bare Pt(111)", "note": "1s of N in H3NSi3, bonded to 3 Si, and to Pt of the surface; its sort is unchecked against measurements", "r²SCAN": 397.0, "RPBE": 397.04, "PBEsol": 397.22}], "agreement": {"margin": 0.1, "all methods": {"on_each_member's_sign": {"agree": 9, "disagree": 0}, "on_each_pair's_order": {"agree": 28, "disagree": 0, "too_close_to_tell": 8}}, "RPBE against r²SCAN": {"on_each_member's_sign": {"agree": 9, "disagree": 0}, "on_each_pair's_order": {"agree": 28, "disagree": 0, "too_close_to_tell": 8}, "mean_difference": 0.0411, "mean_absolute_difference_as_percent_of_the_mean_size": 0.0, "mean_absolute_difference_in_changes_between_members_as_percent_of_their_mean_size": 4.0}, "PBEsol against r²SCAN": {"on_each_member's_sign": {"agree": 9, "disagree": 0}, "on_each_pair's_order": {"agree": 29, "disagree": 0, "too_close_to_tell": 7}, "mean_difference": 0.217, "mean_absolute_difference_as_percent_of_the_mean_size": 0.1, "mean_absolute_difference_in_changes_between_members_as_percent_of_their_mean_size": 5.3}}}, {"quantity": "shift from free SiH3(NSi2H6)'s N bonded to 3 Si, in eV", "methods_and_checks": ["Plane-wave PAW DFT in VASP 6.6.1, as the difference of total energies with and without a core hole, corrected on a surface for the hole's periodic images. Each functional takes the same structure, which r²SCAN+rVV10 in our DFT code relaxed, mostly from a learned potential's proposal. Each element's binding energies are tied to one measured line, so the functionals' agreement on their size shows little, and it's their changes between members that test them. The runs have a frozen core, and on our test molecules r²SCAN's 2p shifts of Al, Si, P and S were on average 6 to 7% larger than all-electron PySCF's, by up to 0.6 eV, and some metals' were off by as large a share or more. A small shift whose initial- and final-state parts nearly cancel can be off by a larger one. A member with unlike atoms of an element gives the sort that its note names. Unless the quantity names an element, that atom can be of another element from one member to the next, as the one that binds comes first. Outside metals each face has its own zero, its vacuum level, so a change of binding energy between faces includes that of their potentials, and spectra wouldn't show it as it stands. Members can differ in their site and coverage, and their own records have the known errors."], "members": [{"member": "bare Co(0001)", "note": "1s of N in H8NSi3, bonded to 3 Si, and to Co of the surface; counted from free SiH3(NSi2H6)'s N bonded to 3 Si; its sort is unchecked against measurements", "r²SCAN": -1.66, "RPBE": -1.78, "PBEsol": -1.51}, {"member": "bare Mo(110)", "note": "1s of N in H7NSi3, bonded to 3 Si, and to Mo of the surface; counted from free SiH3(NSi2H6)'s N bonded to 3 Si; its own record has a doubt; its sort is unchecked against measurements", "r²SCAN": -1.98, "RPBE": -2.05, "PBEsol": -1.8}, {"member": "bare Ru(0001)", "note": "1s of N in H6NSi3, bonded to 3 Si, and to Ru of the surface; counted from free SiH3(NSi2H6)'s N bonded to 3 Si; its sort is unchecked against measurements", "r²SCAN": -1.6, "RPBE": -1.66, "PBEsol": -1.38}, {"member": "bare Rh(111)", "note": "1s of N in H3NSi3, bonded to 3 Si, and to Rh of the surface; counted from free SiH3(NSi2H6)'s N bonded to 3 Si; its sort is unchecked against measurements", "r²SCAN": -1.7, "RPBE": -1.75, "PBEsol": -1.46}, {"member": "bare Pd(111)", "note": "1s of N in H6NSi3, bonded to 3 Si, and to Pd of the surface; counted from free SiH3(NSi2H6)'s N bonded to 3 Si; its sort is unchecked against measurements", "r²SCAN": -1.58, "RPBE": -1.67, "PBEsol": -1.38}, {"member": "bare Ta(110)", "note": "1s of N in H3NSi3, bonded to 3 Si, and to 2 Ta of the surface; counted from free SiH3(NSi2H6)'s N bonded to 3 Si; its sort is unchecked against measurements", "r²SCAN": -1.14, "RPBE": -1.27, "PBEsol": -1.06}, {"member": "bare W(110)", "note": "1s of N in H8NSi3, bonded to 3 Si, and to W of the surface; counted from free SiH3(NSi2H6)'s N bonded to 3 Si; its sort is unchecked against measurements", "r²SCAN": -1.58, "RPBE": -1.71, "PBEsol": -1.51}, {"member": "bare Ir(111)", "note": "1s of N in H3NSi3, bonded to 3 Si, and to Ir of the surface; counted from free SiH3(NSi2H6)'s N bonded to 3 Si; its sort is unchecked against measurements", "r²SCAN": -0.84, "RPBE": -0.95, "PBEsol": -0.68}, {"member": "bare Pt(111)", "note": "1s of N in H3NSi3, bonded to 3 Si, and to Pt of the surface; counted from free SiH3(NSi2H6)'s N bonded to 3 Si; its sort is unchecked against measurements", "r²SCAN": -1.08, "RPBE": -1.22, "PBEsol": -0.96}], "agreement": {"margin": 0.1, "all methods": {"on_each_member's_sign": {"agree": 9, "disagree": 0}, "on_each_pair's_order": {"agree": 25, "disagree": 0, "too_close_to_tell": 11}}, "RPBE against r²SCAN": {"on_each_member's_sign": {"agree": 9, "disagree": 0}, "on_each_pair's_order": {"agree": 25, "disagree": 0, "too_close_to_tell": 11}, "mean_difference": -0.1, "mean_absolute_difference_as_percent_of_the_mean_size": 6.8, "mean_absolute_difference_in_changes_between_members_as_percent_of_their_mean_size": 9.6}, "PBEsol against r²SCAN": {"on_each_member's_sign": {"agree": 9, "disagree": 0}, "on_each_pair's_order": {"agree": 25, "disagree": 0, "too_close_to_tell": 11}, "mean_difference": 0.158, "mean_absolute_difference_as_percent_of_the_mean_size": 10.8, "mean_absolute_difference_in_changes_between_members_as_percent_of_their_mean_size": 17.2}}}, {"quantity": "shift from the substrate's own line, of a surface atom that the species has changed, in eV", "methods_and_checks": ["Plane-wave PAW DFT in VASP 6.6.1, as the difference of total energies with and without a core hole, corrected on a surface for the hole's periodic images. Each functional takes the same structure, which r²SCAN+rVV10 in our DFT code relaxed, mostly from a learned potential's proposal. Each element's binding energies are tied to one measured line, so the functionals' agreement on their size shows little, and it's their changes between members that test them. The runs have a frozen core, and on our test molecules r²SCAN's 2p shifts of Al, Si, P and S were on average 6 to 7% larger than all-electron PySCF's, by up to 0.6 eV, and some metals' were off by as large a share or more. A small shift whose initial- and final-state parts nearly cancel can be off by a larger one. A member with unlike atoms of an element gives the sort that its note names. Unless the quantity names an element, that atom can be of another element from one member to the next, as the one that binds comes first. Outside metals each face has its own zero, its vacuum level, so a change of binding energy between faces includes that of their potentials, and spectra wouldn't show it as it stands. Members can differ in their site and coverage, and their own records have the known errors."], "members": [{"member": "bare Co(0001)", "note": "2p3/2 of surface Co bonded to 9 Co, and to N and 3 Si of the species; its own record has a doubt; its sort is unchecked against measurements", "r²SCAN": 0.06, "RPBE": -0.01, "PBEsol": -0.02}, {"member": "bare Mo(110)", "note": "3d5/2 of surface Mo bonded to 10 Mo, and to N of the species; its own record has a doubt; its sort is unchecked against measurements", "r²SCAN": -0.11, "RPBE": -0.12, "PBEsol": -0.12}, {"member": "bare Ru(0001)", "note": "3d5/2 of surface Ru bonded to 9 Ru, and to N and Si of the species; its sort is unchecked against measurements", "r²SCAN": -0.07, "RPBE": -0.06, "PBEsol": -0.07}, {"member": "bare Rh(111)", "note": "3d5/2 of surface Rh bonded to 9 Rh, and to N and 3 Si of the species; its sort is unchecked against measurements", "r²SCAN": 0.17, "RPBE": 0.14, "PBEsol": 0.11}, {"member": "bare Pd(111)", "note": "3d5/2 of surface Pd bonded to 9 Pd, and to N and 3 Si of the species; its sort is unchecked against measurements", "r²SCAN": 0.41, "RPBE": 0.4, "PBEsol": 0.37}, {"member": "bare Ta(110)", "note": "4f7/2 of surface Ta bonded to H and 10 Ta, and to N and Si of the species; its sort is unchecked against measurements", "r²SCAN": 0.95, "RPBE": 0.88, "PBEsol": 0.86}, {"member": "bare W(110)", "note": "4f7/2 of surface W bonded to 10 W, and to N of the species; its sort is unchecked against measurements", "r²SCAN": -0.07, "RPBE": -0.08, "PBEsol": -0.07}, {"member": "bare Ir(111)", "note": "4f7/2 of surface Ir bonded to 9 Ir, and to N and Si of the species; its sort is unchecked against measurements", "r²SCAN": 0.0, "RPBE": -0.02, "PBEsol": -0.03}, {"member": "bare Pt(111)", "note": "4f7/2 of surface Pt bonded to H and 9 Pt, and to Si of the species; its sort is unchecked against measurements", "r²SCAN": 0.73, "RPBE": 0.64, "PBEsol": 0.59}], "agreement": {"margin": 0.1, "all methods": {"on_each_member's_sign": {"agree": 5, "disagree": 0, "too_close_to_tell": 4}, "on_each_pair's_order": {"agree": 26, "disagree": 0, "too_close_to_tell": 10}}, "RPBE against r²SCAN": {"on_each_member's_sign": {"agree": 5, "disagree": 0, "too_close_to_tell": 4}, "on_each_pair's_order": {"agree": 27, "disagree": 0, "too_close_to_tell": 9}, "mean_difference": -0.0333, "mean_absolute_difference_as_percent_of_the_mean_size": 12.5, "mean_absolute_difference_in_changes_between_members_as_percent_of_their_mean_size": 9.3}, "PBEsol against r²SCAN": {"on_each_member's_sign": {"agree": 5, "disagree": 0, "too_close_to_tell": 4}, "on_each_pair's_order": {"agree": 26, "disagree": 0, "too_close_to_tell": 10}, "mean_difference": -0.05, "mean_absolute_difference_as_percent_of_the_mean_size": 17.5, "mean_absolute_difference_in_changes_between_members_as_percent_of_their_mean_size": 12.9}}}]}